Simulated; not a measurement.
{"material": "amorphous SiO₂/largely crystalline HfO₂ with an oxide layer of 75% Ce and 25% Ga", "family": "dipole layers between amorphous silica and largely crystalline hafnia", "design": {"dopant": "Ce", "codopant": "Ga", "share": 25}, "added_cations_1e14_per_cm2": {"Ce": 5.44, "Ga": 1.81}, "method": "Learned potentials made this structure. NEP89 quenched the two films, and PET-MAD relaxed them, and then, with every mass set to 25 u, melted the middle of the stack at 5000 K, held it at 3200 K for 4.5 ps, cooled it to 1400 K in 9 ps and then to 100 K, and relaxed it. r²SCAN at 500 eV (PAW, Γ point, dipole correction) then relaxed it for up to 12 steps, towards 0.12 eV/Å. Atoms tagged 0 stayed where the potentials put them, and those tagged 2 moved as one body. The undoped stacks' and crystalline oxides' values were calculated beforehand in the DFT code, with the same PAW files. A threshold shift is the vacuum step of a blank, which is the same stack with a layer of HfO₂, less this stack's.", "check_against_measurements": "This method missed its check: for six elements, differences between mean shifts were 0.32 V off, where 0.25 was allowed and predicting no change gives 0.44. That supports a large change's direction, and not its size. The other quantities are unchecked. No measured shift was compared for Ce. No measured shift was compared for Ga.", "limits": "There is no silicon channel, gate metal or fixed charge, and the layer was put at the interface by hand. The potentials have no explicit long-range electrostatics. PET-MAD's energies favour large dipoles more than r²SCAN's do, so it probably exaggerates differences between layers. The slab's free faces can set its gap. The melt's height is fixed by an assumed volume for each oxide, which the added thickness mostly repeats.", "note": "This is one small glass. Its step scatters from glass to glass by 0.6 to 1.2 V, depending on the layer, so only the mean of many is a prediction. A state's shares are as the DFT code divides it among the atoms, and another division would give other shares.", "zero_of_the_shifts": "The blank only adds HfO₂ to HfO₂, which should shift nothing, yet its vacuum step lies 0.26 ± 0.05 V from that of the stack with no layer, for an unknown cause. So the zero of these shifts is unsure by about that much, and those from the blank were mostly more negative than the measured ones.", "threshold_shift_of_all_cells_V": {"mean": -0.463, "standard_error": 0.065, "cells": 123, "mean_from_the_stack_with_no_layer": -0.201}, "r2SCAN": {"vacuum_step_hafnia_less_silica_eV": -1.799, "slab_gap_eV": 1.544, "highest_filled_state_shares": {"O": 0.93, "Si": 0.03, "Hf": 0.0, "Ce": 0.03, "Ga": 0.0}, "lowest_empty_state_shares": {"O": 0.04, "Si": 0.0, "Hf": 0.0, "Ce": 0.96, "Ga": 0.0}, "threshold_shift_V": 1.003, "largest_force_left_eV_per_angstrom": 0.944, "dopants": {"Ce": {"effective_coordination_number": 4.51, "oxygen_bond_angstrom": 2.197, "share_of_its_oxygens_on_Si": 0.48, "share_of_its_oxygens_on_Hf": 0.41}, "Ga": {"effective_coordination_number": 3.93, "oxygen_bond_angstrom": 1.841, "share_of_its_oxygens_on_Si": 0.25, "share_of_its_oxygens_on_Hf": 0.5}}, "Si_O_Si_bridges": 40, "oxygens_on_one_Si": 16, "O_O_bonds": 0}, "structure_from_the_learned_potentials": {"cell_angstrom": [10.5, 10.5, 29.0], "elements": "O Si O O Si O O O Si O O O Si Si O O Si O O Si Si Si O O O O O O O Si Si O O Si O Si Si O Si O O O O O O O Si O O Si O Si O Si O Si O O O Si O O O Si O O Si Si O O O O O O Hf O O Hf O Hf O Hf O O Hf O O O O O O Hf O O Hf Hf O O Hf O Hf O O O O O O Hf Hf Hf O Hf O Hf Hf O Hf O O O O Hf O O O Hf Hf O O Hf O O O Hf O O Hf O O O Hf O O O Ce O O Ce O Ga Ce O Ce O O Ce O Ce O Ga O O O O O O O", "tags": "11101001111001111000000001101101110011010000100011111010011010010000101122212222121121212211212111112211211111222112112211221221122212111222122111111111111111111111111", "positions_angstrom": [[0.955, 6.398, 12.756], [0.868, 7.263, 11.324], [6.065, 6.318, 8.823], [5.727, 4.44, 7.231], [4.863, 8.805, 11.142], [9.86, 3.636, 5.832], [4.069, 10.345, 7.57], [9.408, 1.218, 12.228], [8.564, 1.852, 10.993], [6.59, 3.87, 9.63], [3.04, 8.267, 13.823], [3.89, 1.062, 5.228], [5.192, 7.603, 6.016], [6.711, 10.49, 9.362], [6.059, 7.93, 16.9], [1.966, 6.803, 10.236], [1.877, 5.699, 9.027], [2.062, 2.992, 5.58], [9.553, 6.292, 5.99], [6.739, 4.906, 8.389], [4.602, 10.347, 6.025], [10.162, 10.208, 6.458], [0.714, 2.523, 7.768], [4.682, 3.587, 5.144], [3.867, 2.398, 7.486], [5.078, 5.32, 18.173], [3.434, 5.571, 8.648], [0.279, 1.008, 5.66], [9.084, 2.294, 9.501], [8.824, 7.112, 9.853], [3.622, 2.554, 5.867], [10.131, 6.562, 10.584], [1.679, 4.16, 9.658], [2.912, 9.612, 14.709], [6.201, 0.14, 6.193], [4.479, 6.776, 8.859], [4.574, 4.32, 12.573], [0.739, 1.029, 9.987], [4.22, 1.172, 8.512], [3.327, 1.702, 9.796], [7.399, 4.626, 5.256], [4.439, 8.884, 5.318], [8.222, 4.952, 7.703], [5.248, 6.187, 5.221], [5.838, 1.238, 8.792], [1.017, 6.368, 7.697], [5.783, 4.693, 5.639], [9.318, 7.638, 8.325], [3.919, 3.971, 11.12], [10.087, 6.336, 13.777], [5.566, 9.549, 9.9], [2.671, 3.127, 10.525], [8.029, 3.268, 11.66], [8.778, 4.847, 6.156], [5.988, 8.735, 12.329], [7.301, 9.563, 6.695], [8.658, 9.953, 5.917], [6.059, 4.896, 12.136], [0.678, 8.819, 11.648], [10.303, 7.266, 7.081], [7.54, 0.601, 10.654], [10.142, 0.188, 8.012], [4.367, 7.405, 7.386], [7.151, 4.527, 11.01], [7.586, 9.566, 8.298], [0.325, 8.695, 6.427], [10.347, 1.604, 8.779], [0.586, 2.57, 6.152], [7.925, 5.811, 10.38], [6.732, 8.081, 6.293], [7.313, 2.744, 14.91], [4.387, 7.462, 10.327], [8.688, 9.404, 21.842], [5.188, 6.681, 22.041], [1.689, 8.155, 23.427], [4.422, 10.08, 15.152], [3.43, 1.76, 23.851], [10.435, 0.319, 22.321], [5.182, 4.152, 21.844], [10.435, 5.568, 22.328], [6.651, 0.59, 16.443], [5.19, 8.155, 23.431], [3.372, 5.259, 20.142], [3.502, 2.741, 19.861], [6.936, 0.317, 22.328], [3.656, 7.957, 19.496], [6.934, 1.757, 23.856], [6.938, 0.084, 20.079], [10.438, 9.45, 23.794], [1.686, 6.681, 22.039], [5.287, 2.431, 17.975], [8.664, 3.869, 19.727], [1.685, 1.431, 22.035], [8.694, 2.446, 18.15], [8.682, 2.904, 23.432], [1.745, 9.1, 19.712], [3.462, 10.498, 20.219], [1.934, 2.476, 11.8], [7.054, 1.308, 18.389], [3.245, 1.771, 16.31], [1.683, 2.903, 23.428], [6.942, 9.451, 23.804], [1.554, 5.171, 18.218], [9.03, 7.822, 17.906], [3.438, 7.011, 23.851], [6.91, 8.081, 19.667], [4.878, 10.265, 18.123], [5.195, 3.93, 19.677], [10.457, 1.314, 18.494], [3.205, 6.361, 18.21], [10.435, 1.756, 23.852], [3.436, 5.568, 22.326], [8.687, 6.682, 22.04], [3.365, 1.344, 18.375], [1.684, 3.844, 19.758], [8.685, 1.434, 22.039], [10.459, 6.496, 18.633], [10.421, 7.979, 20.066], [3.44, 9.453, 23.802], [10.44, 7.009, 23.855], [10.398, 2.765, 20.008], [8.75, 9.127, 19.683], [5.194, 9.402, 21.846], [5.186, 1.43, 22.042], [6.944, 5.284, 20.139], [8.689, 8.155, 23.429], [6.935, 5.566, 22.329], [10.43, 5.274, 20.244], [1.548, 7.707, 18.178], [3.435, 0.317, 22.325], [6.926, 4.199, 23.805], [1.692, 9.402, 21.841], [1.628, 2.484, 18.226], [5.182, 2.905, 23.43], [1.712, 10.487, 18.324], [10.42, 0.02, 20.168], [5.179, 9.211, 19.803], [8.677, 4.154, 21.847], [6.94, 7.007, 23.856], [1.683, 4.152, 21.845], [2.493, 6.529, 14.482], [10.428, 4.199, 23.802], [3.431, 4.202, 23.802], [1.802, 9.247, 15.84], [9.256, 2.794, 14.091], [3.685, 5.383, 13.407], [0.415, 6.777, 15.125], [8.135, 9.186, 12.539], [8.811, 10.404, 18.137], [5.567, 9.587, 16.478], [1.761, 0.324, 11.642], [0.709, 2.934, 14.61], [10.168, 9.255, 16.119], [3.562, 9.703, 11.517], [3.292, 6.43, 16.245], [5.348, 2.12, 15.362], [2.208, 0.43, 14.003], [7.005, 6.504, 18.103], [8.835, 5.206, 18.181], [1.623, 1.604, 15.429], [9.411, 4.891, 13.817], [8.986, 9.789, 14.588], [8.99, 7.4, 13.275], [4.756, 3.015, 13.549], [0.128, 0.954, 16.376], [6.904, 2.782, 19.896], [8.26, 8.42, 10.596]]}, "structure_after_r2SCAN": {"cell_angstrom": [10.5, 10.5, 29.0], "elements": "O Si O O Si O O O Si O O O Si Si O O Si O O Si Si Si O O O O O O O Si Si O O Si O Si Si O Si O O O O O O O Si O O Si O Si O Si O Si O O O Si O O O Si O O Si Si O O O O O O Hf O O Hf O Hf O Hf O O Hf O O O O O O Hf O O Hf Hf O O Hf O Hf O O O O O O Hf Hf Hf O Hf O Hf Hf O Hf O O O O Hf O O O Hf Hf O O Hf O O O Hf O O Hf O O O Hf O O O Ce O O Ce O Ga Ce O Ce O O Ce O Ce O Ga O O O O O O O", "tags": "11101001111001111000000001101101110011010000100011111010011010010000101122212222121121212211212111112211211111222112112211221221122212111222122111111111111111111111111", "positions_angstrom": [[1.02, 6.495, 12.793], [0.869, 7.321, 11.343], [6.059, 6.311, 8.839], [5.727, 4.44, 7.231], [4.934, 8.741, 11.157], [9.86, 3.636, 5.832], [4.069, 10.345, 7.57], [9.458, 1.256, 12.164], [8.563, 1.849, 10.956], [6.578, 3.837, 9.599], [3.403, 8.039, 13.316], [3.89, 1.062, 5.228], [5.192, 7.603, 6.016], [6.725, 10.443, 9.389], [6.62, 7.677, 16.201], [1.9, 6.839, 10.208], [1.87, 5.717, 9.012], [2.062, 2.992, 5.58], [9.553, 6.292, 5.99], [6.739, 4.906, 8.389], [4.602, 10.347, 6.025], [10.162, 10.208, 6.458], [0.714, 2.523, 7.768], [4.682, 3.587, 5.144], [3.867, 2.398, 7.486], [5.472, 4.97, 17.664], [3.424, 5.584, 8.646], [0.279, 1.008, 5.66], [9.043, 2.276, 9.452], [8.833, 7.082, 9.834], [3.622, 2.554, 5.867], [10.069, 6.609, 10.733], [1.645, 4.188, 9.638], [3.151, 9.33, 14.268], [6.201, 0.14, 6.193], [4.479, 6.776, 8.859], [4.614, 4.238, 12.434], [0.706, 1.061, 9.992], [4.22, 1.172, 8.512], [3.267, 1.692, 9.762], [7.399, 4.626, 5.256], [4.439, 8.884, 5.318], [8.222, 4.952, 7.703], [5.248, 6.187, 5.221], [5.805, 1.185, 8.89], [1.017, 6.368, 7.697], [5.783, 4.693, 5.639], [9.318, 7.638, 8.325], [3.966, 3.976, 10.962], [10.261, 6.183, 13.899], [5.701, 9.358, 9.882], [2.661, 3.159, 10.473], [8.004, 3.245, 11.627], [8.778, 4.847, 6.156], [6.078, 8.682, 12.348], [7.301, 9.563, 6.695], [8.658, 9.953, 5.917], [6.065, 4.953, 12.062], [0.672, 8.876, 11.676], [10.303, 7.266, 7.081], [7.555, 0.566, 10.68], [10.142, 0.188, 8.012], [4.367, 7.405, 7.386], [7.154, 4.5, 10.962], [7.586, 9.566, 8.298], [0.325, 8.695, 6.427], [10.347, 1.604, 8.779], [0.586, 2.57, 6.152], [7.962, 5.747, 10.292], [6.732, 8.081, 6.293], [7.463, 2.832, 14.854], [4.352, 7.42, 10.359], [9.047, 9.012, 21.318], [5.548, 6.289, 21.518], [2.049, 7.763, 22.903], [4.578, 9.851, 14.842], [3.79, 1.367, 23.327], [10.795, -0.074, 21.797], [5.541, 3.759, 21.321], [10.795, 5.175, 21.804], [6.948, 0.336, 15.908], [5.55, 7.762, 22.908], [3.751, 4.882, 19.65], [3.849, 2.387, 19.386], [7.296, -0.075, 21.804], [4.038, 7.589, 19.062], [7.294, 1.364, 23.332], [7.3, -0.315, 19.577], [10.798, 9.058, 23.27], [2.046, 6.288, 21.515], [5.623, 2.074, 17.535], [9.013, 3.531, 19.19], [2.045, 1.039, 21.511], [9.056, 2.071, 17.635], [9.042, 2.511, 22.908], [2.089, 8.71, 19.204], [3.832, 10.133, 19.704], [1.954, 2.529, 11.771], [7.403, 0.935, 17.894], [3.555, 1.58, 15.938], [2.042, 2.51, 22.904], [7.301, 9.058, 23.28], [1.984, 4.778, 17.666], [9.382, 7.463, 17.328], [3.797, 6.619, 23.327], [7.237, 7.674, 19.018], [5.277, 9.904, 17.623], [5.582, 3.572, 19.166], [10.789, 0.934, 18.067], [3.601, 6.013, 17.807], [10.794, 1.364, 23.328], [3.796, 5.175, 21.802], [9.047, 6.289, 21.516], [3.713, 0.966, 17.971], [2.018, 3.492, 19.243], [9.045, 1.042, 21.515], [10.851, 6.104, 17.967], [10.745, 7.571, 19.47], [3.8, 9.061, 23.279], [10.799, 6.616, 23.332], [10.727, 2.394, 19.532], [9.08, 8.696, 19.158], [5.553, 9.009, 21.322], [5.546, 1.038, 21.518], [7.321, 4.9, 19.594], [9.049, 7.762, 22.905], [7.295, 5.174, 21.806], [10.798, 4.918, 19.652], [1.961, 7.318, 17.732], [3.795, -0.075, 21.801], [7.285, 3.807, 23.282], [2.052, 9.01, 21.318], [1.949, 2.077, 17.778], [5.542, 2.513, 22.907], [2.083, 10.091, 17.818], [10.769, -0.396, 19.657], [5.563, 8.835, 19.298], [9.036, 3.761, 21.324], [7.3, 6.615, 23.333], [2.042, 3.76, 21.321], [2.676, 6.505, 14.392], [10.788, 3.807, 23.278], [3.791, 3.81, 23.279], [2.009, 8.577, 15.199], [9.412, 2.697, 14.047], [3.647, 5.156, 13.341], [0.643, 6.18, 15.318], [8.222, 9.151, 12.478], [9.13, 10.021, 17.631], [5.907, 9.288, 15.936], [1.907, 0.36, 11.495], [0.884, 2.823, 14.557], [10.28, 8.984, 15.632], [3.74, 9.807, 11.441], [3.892, 6.417, 15.911], [5.561, 1.957, 15.054], [2.381, 0.215, 13.793], [7.385, 6.134, 17.396], [9.182, 4.834, 17.592], [1.9, 1.452, 15.161], [9.477, 4.818, 13.614], [9.119, 9.97, 14.254], [9.309, 7.518, 13.838], [4.923, 2.831, 13.232], [0.479, 0.551, 15.968], [7.279, 2.389, 19.39], [8.225, 8.375, 10.57]]}, "run_times": ["melt and quench of 2 cells with the learned potential PET-MAD, 64 runs (167 atoms): 2,063 to 5,001 s each on 4 vCPUs (AMD EPYC, Intel Xeon).", "r²SCAN relaxation, 128 runs (167 atoms): 434 to 13,799 s each on 16 vCPUs (AMD EPYC, Intel Xeon).", "HSE06 single point, 4 runs (167 atoms): 563 to 1,136 s each on 16 vCPUs (AMD EPYC, Intel Xeon)."]}